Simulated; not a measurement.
{"formula": "Na5TbMo4O16", "space_group": "I4_1/a", "property": "electronic permittivity and Born charges", "method": {"name": "HSE06 perturbation theory, with the ions held, on the structure from r²SCAN", "program": "our DFT code", "known_error": "In our tests of HSE06 on 19 crystals without moments, the electronic permittivity was typically 2% from the measured one, and at worst 35% too low, but no tested crystal had 4f in the core."}, "notes": ["The indices and the reflectance, at normal incidence, hold well below the gap and above the vibrations, and the polarisability is by Clausius and Mossotti's relation. A single permittivity is a mean over directions, and the single index and the reflectance follow from the mean electronic permittivity. The principal indices are listed lowest first, and the birefringence is their spread.", "Tensors have x along a and y in the plane of a and b, and a Born tensor is that of the atom at its site's listed position, with a row for each direction of the field. An element's sites are numbered in the structure's order.", "The structure's stability wasn't tested in HSE06.", "The remaining notes are on the crystal's structure and ground state.", "Tb is calculated as trivalent, with its 4f electrons held in the core, so their moment and levels are left out. Its PAW file is pslibrary's, regenerated with an added f projector that was set by agreement with VASP.", "Tb's filled 4f level can really lie above the anions' bands, and narrow the gap greatly.", "The gap in r²SCAN is usually too narrow, unless a real 4f level lies inside it."], "structure": {"origin_choice": 2, "cell": {"a": 11.396, "c": 11.337}, "sites": [["Na", "4a", 0, 0.25, 0.125], ["Na", "16f", 0.1209, 0.0458, 0.8436], ["Tb", "4b", 0, 0.25, 0.625], ["Mo", "16f", 0.0937, 0.0682, 0.3623], ["O", "16f", 0.0302, 0.3981, 0.275], ["O", "16f", 0.0611, 0.363, 0.7897], ["O", "16f", 0.0829, 0.4299, 0.5614], ["O", "16f", 0.1803, 0.4655, 0.9809]], "relaxed_in": "r²SCAN", "starting_structure": "a measured one from the Crystallography Open Database"}, "values": {"electronic_permittivity": 3.02, "refractive_index": 1.74, "principal_refractive_indices": [1.732, 1.732, 1.747], "birefringence": 0.015, "reflectance_below_the_gap": 0.073, "electronic_polarisability_Å3_per_formula_unit": 35.3, "electronic_permittivity_tensor": [[3.0, 0, 0], [0, 3.0, 0], [0, 0, 3.05]], "born_charges_e": [{"site": "Na1", "mean": 1.21, "tensor": [[1.06, -0.13, 0], [0.13, 1.06, 0], [0, 0, 1.51]]}, {"site": "Na2", "mean": 1.22, "tensor": [[1.37, 0.03, 0.06], [-0.12, 1.16, -0.09], [0.16, -0.12, 1.12]]}, {"site": "Tb", "mean": 4.45, "tensor": [[4.58, 0.25, 0], [-0.25, 4.58, 0], [0, 0, 4.17]]}, {"site": "Mo", "mean": 4.19, "tensor": [[3.73, -0.15, -0.33], [0.2, 4.41, 0.25], [0.12, 0.71, 4.44]]}, {"site": "O1", "mean": -1.53, "tensor": [[-2.04, 0.41, 0.86], [0.38, -1.0, -0.28], [1.01, -0.14, -1.56]]}, {"site": "O2", "mean": -1.89, "tensor": [[-2.35, 0.08, -1.4], [0.01, -1.09, 0.1], [-1.38, 0.1, -2.24]]}, {"site": "O3", "mean": -1.88, "tensor": [[-0.98, -0.43, -0.34], [-0.48, -3.17, -0.65], [-0.09, -0.55, -1.49]]}, {"site": "O4", "mean": -1.52, "tensor": [[-0.82, -0.02, -0.23], [-0.02, -2.03, -1.06], [-0.11, -1.09, -1.69]]}]}, "ground_state": {"method": "r²SCAN", "program": "our DFT code", "energy_above_hull_meV_per_atom": 0, "magnetic_order_without_4f_moments": "none"}, "run_times": {"this_property": ["Our DFT code, HSE06 single point (52 atoms, 4 k-points): 2.0 min on 16 vCPUs (Intel Xeon).", "Our DFT code, HSE06 DFPT permittivity and Born charges with their ground state (52 atoms, 4 k-points): 5.6 min on 32 vCPUs (AMD EPYC).", "Together these used 3.5 vCPU-hours."]}}